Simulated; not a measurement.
{"formula": "ScWSi", "space_group": "Pnma", "property": "electric field gradients and quadrupole couplings", "method": {"name": "r²SCAN", "program": "dft", "known_error": "In our tests on 74 crystals, 83 quadrupole couplings of various elements lay typically 10% from the measured ones, and within 25% four times in five, though small ones can be far off."}, "notes": ["The gradients are for atoms at rest. Vzz is the tensor's principal value of largest size. A coupling is the size of eQVzz/h, for the isotope's tabulated quadrupole moment Q (Stone, IAEA, INDC(NDS)-0833, 2021).", "Spin–orbit coupling is left out, which can move the gradients at and beside W. In our tests it moved some heavy elements' by next to nothing, and Bi's in Bi₂Se₃ by over half.", "We haven't compared a gradient at W with measurement, so the known error doesn't cover it."], "caution": "Some of these results are doubtful; see the notes after them.", "values": {"sites": {"Sc": {"Vzz_1e21_V_per_m2": 1.27, "asymmetry": 0.41, "Vzz_axis": "at 42° to its shortest bond (to Si)", "isotope": "45Sc", "quadrupole_coupling_size_MHz": 6.75, "highest_NQR_line_MHz": 1.42}, "W": {"Vzz_1e21_V_per_m2": 14.4, "asymmetry": 0.95}, "Si": {"Vzz_1e21_V_per_m2": -1.84, "asymmetry": 0.39}}}, "structure": {"cell": {"a": 7.009, "b": 3.535, "c": 8.159}, "sites": [["Sc", "4c", 0.0418, 0.25, 0.1641], ["W", "4c", 0.1263, 0.25, 0.5567], ["Si", "4c", 0.2583, 0.25, 0.8586]], "relaxed_in": "r²SCAN", "starting_structure": "a calculated one from the Open Quantum Materials Database"}, "ground_state": {"method": "r²SCAN", "program": "dft", "energy_above_hull_meV_per_atom": 4, "magnetic_order": "none"}, "notes_on_the_results": {"notes": ["At W and Si, a coarser mesh of k-points may change the gradient by up to a quarter, or by 0.04 × 10²¹ V/m² where it is small.", "Where the asymmetry is near 1, Vzz's sign and axis say little."]}, "run_times": {"this_property": ["r²SCAN single point with electric field gradients (12 atoms, 924 k-points): 15 s on 16 vCPUs (AMD EPYC).", "r²SCAN single point with electric field gradients (12 atoms, 432 k-points): 25 s on 4 vCPUs (AMD EPYC).", "Together these used 5.7 vCPU-minutes."]}}